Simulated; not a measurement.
{"formula": "AgMnInCl6", "space_group": "P4_2nm", "property": "relaxed structure and formation energy", "method": {"name": "r²SCAN+U (U = 1.7 eV on Mn)", "program": "dft", "known_error": "On oxides and halides with a U in our tests, it missed measured formation enthalpies by 0.03 eV per atom and volumes by 1% on average. Its competing phases and elements may have used any of our builds. Put on one zero, their energies agreed within 0.13 meV per atom in nine of ten, but about one magnetic run in fifty ended in another state."}, "notes": ["A learned potential took the relaxation's first steps, and DFT finished it. No distortion of lower symmetry was looked for, except any that an order of spins or orbitals brings, so the crystal may be unstable against one.", "The hull is built from a list of measured and predicted phases of these elements, in the same method. Most of those were relaxed by a learned potential and then loosely by DFT, which in a few left the potential's cell as it was.", "The energies of the metals with a U, and of O₂, F₂ and Cl₂, each have a shift that is fitted to measured formation enthalpies.", "A label such as Cl1 counts that element's sites, in the structure's order.", "The formation energy is relative to fcc Ag, Mn's fitted energy, tetragonal In and Cl₂'s fitted energy.", "Our list of phases has no other structure of this formula, so none was compared.", "Its gap is called direct or indirect in the zone of the magnetic cell, which is twice as large as the crystal's primitive cell and folds its bands.", "In our tests on five chlorides and bromides, the gap in r²SCAN with a U was up to 1.5 eV too narrow.", "r²SCAN+U can choose the wrong magnetic order, or give one to a crystal that really has none."], "structure": {"cell": {"a": 6.173, "c": 11.542}, "sites": [["Ag", "2a", 0, 0, 0], ["Mn", "2a", 0, 0, 0.3304], ["In", "2a", 0, 0, 0.6667], ["Cl", "4c", 0.1875, 0.1875, 0.4993], ["Cl", "4c", 0.206, 0.206, 0.174], ["Cl", "4c", 0.2034, 0.2034, 0.823]], "relaxed_in": "r²SCAN+U (U = 1.7 eV on Mn)", "before_relaxation": {"source": "a calculated one from the Alexandria database", "space_group": "P4_2nm", "cell": {"a": 6.228, "c": 11.593}, "sites": [["Ag", "2a", 0, 0, 0], ["Mn", "2a", 0, 0, 0.3304], ["In", "2a", 0, 0, 0.6671], ["Cl", "4c", 0.1854, 0.1854, 0.4972], ["Cl", "4c", 0.2034, 0.2034, 0.1763], ["Cl", "4c", 0.2044, 0.2044, 0.8232]]}}, "values": {"formation_energy_eV_per_atom": -1.269, "energy_above_hull_meV_per_atom": 30, "band_gap_eV": 2.12, "gap_is_direct": false, "least_direct_gap_eV": 2.14, "density_g_per_cm3": 3.7, "volume_Å3_per_atom": 24.44, "magnetic_order": "antiferromagnetic", "kind_of_order_is_decided_in_this_method": true, "net_moment_μB_per_formula_unit": 0.0, "dimensions_of_bonding": 3, "is_polar": true, "nearest_neighbours_Å": {"In–Cl": 2.53, "Mn–Cl": 2.55, "Ag–Cl": 2.7}, "neighbours": {"Ag": "6 Cl (2 at 2.70, 2 at 2.71 and 2 at 2.73 Å) [AgCl₆ octahedron, angles 82 to 97°]", "Mn": "6 Cl (4 at 2.55 and 2 at 2.59 Å) [MnCl₆ octahedron, angles 80 to 95°]", "In": "6 Cl (4 at 2.53 and 2 at 2.57 Å) [InCl₆ octahedron, angles 81 to 95°]", "Cl1": "1 In at 2.53 Å, 1 Mn at 2.55 Å and 1 Ag at 2.73 Å", "Cl2": "1 Mn at 2.55 Å, 1 In at 2.57 Å and 1 Ag at 2.70 Å", "Cl3": "1 In at 2.53 Å, 1 Mn at 2.59 Å and 1 Ag at 2.71 Å"}, "shortest_distances_of_other_pairs_Å": {"Ag–Mn": 3.81, "Ag–In": 3.85, "Mn–In": 3.88}, "lowest_mixture_of_other_formulas": [{"formula": "InCl3", "space_group": "C2/m", "share_of_atoms": 0.444, "formation_energy_eV_per_atom": -1.381, "structure_is_by_analogy": true}, {"formula": "MnCl2", "space_group": "R-3m", "share_of_atoms": 0.333, "formation_energy_eV_per_atom": -1.637, "structure_is_from": "the Materials Project"}, {"formula": "AgCl", "space_group": "Fm-3m", "share_of_atoms": 0.222, "formation_energy_eV_per_atom": -0.63, "structure_is_from": "the Materials Project"}], "energy_above_that_mixture_meV_per_atom": 30}, "notes_on_the_results": {"notes": ["Through its 6 Cl, Ag shares edges with 1 Mn and 1 In, and corners with 4 Mn and 4 In. Through its 6 Cl, Mn shares edges with 1 Ag and 1 In, and corners with 4 Ag and 4 In. Through its 6 Cl, In shares edges with 1 Ag and 1 Mn, and corners with 4 Ag and 4 Mn.", "Occupations of the d shells' natural orbitals, out of 1 for each spin, with U = 1.7 eV on Mn: Mn, majority 1.00 × 3, 0.99 × 2 and minority 0.09, 0.08, 0.02 × 3."]}, "run_times": {"relaxation_and_ground_state": ["The learned potential PET-OMat, first guess at the structure, which DFT may not use (18 atoms): 8 s on 4 vCPUs (Intel Xeon).", "r²SCAN+U single point, 5 runs (18 atoms, spin-polarised): from 33 s (32 k-points, light settings) to 50 s (32 k-points) on 4 vCPUs (Intel Xeon), summing to 3.3 min.", "r²SCAN+U single point, 10 runs (spin-polarised): from 15 s (36 atoms, 16 k-points, light settings) to 88 s (36 atoms, 64 k-points) on 16 vCPUs (Intel Xeon), summing to 5.8 min.", "r²SCAN+U relaxation (18 atoms, 32 k-points, spin-polarised, 5 steps): 30 s on 16 vCPUs (Intel Xeon).", "r²SCAN+U single point with band energies, 4 runs (36 atoms, 64 k-points, spin-polarised): from 66 s (bands at 10 k-points) to 4.8 min (bands at 63 k-points) on 16 vCPUs (Intel Xeon), summing to 9.4 min.", "Together these used 4.4 vCPU-hours."]}}